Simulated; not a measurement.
{"series": "The ions of MoClₙ(NCMe)2, in the gas", "what_changes": "the number of Cl ligands, n", "about": "These values are gathered from the members' own records, and the series may have further members that aren't given here. A pair of members is compared in the methods that have both. The methods disagree on it if two put it in opposite orders, each by more than any stated margin, and it's otherwise too close to tell if one is within that margin. Signs are counted likewise. A percentage is null where the mean size is within the margin. Agreement between methods doesn't show that they're right.", "quantities": [{"quantity": "the vertical ionisation energy, in eV", "methods_and_checks": ["Single points in PySCF, in a triple-zeta basis with diffuse functions (quadruple zeta for CCSD(T)), on ωB97X-D3(BJ) structures, with a shared spin–orbit shift and, unless the value is vertical, zero-point energy. A member may never have been made. The check that follows covers only the members that are marked as within it. On 24 measured vertical ionisation energies of transition metals' compounds (d⁰ and d¹⁰ halides and oxides, metallocenes and two carbonyls), ωB97M-V is off by a mean of 0.22 eV (2.3%), which passes the limit of 5% that was set beforehand, as do its trends."], "members": [{"member": "Mo(NCMe)2", "note": "Mo(NCMe)2 has 2 further Mo–C contacts at a bonding distance (2.01 Å).", "ωB97M-V": 7.53, "PBE0-D3(BJ)": 7.56, "r²SCAN-D4": 7.51, "B2GP-PLYP-D3(BJ)": 7.46, "CCSD(T)": 7.57}, {"member": "MoCl(NCMe)2", "note": "MoCl(NCMe)2 has 2 further Mo–C contacts at a bonding distance (1.99 Å).", "ωB97M-V": 7.7, "PBE0-D3(BJ)": 7.71, "r²SCAN-D4": 7.6, "B2GP-PLYP-D3(BJ)": 7.64, "CCSD(T)": 7.71}, {"member": "MoCl2(NCMe)2", "note": "MoCl2(NCMe)2 has 1 further Mo–C contact at a bonding distance (1.94 Å). The methods disagree on the spin of MoCl2(NCMe)2: the quintet is lower in ωB97M-V, by up to 0.07 eV. The relaxed MoCl2(NCMe)2 is taken as the singlet in every method.", "ωB97M-V": 6.87, "PBE0-D3(BJ)": 6.74, "r²SCAN-D4": 6.61, "B2GP-PLYP-D3(BJ)": 6.77}, {"member": "MoCl3(NCMe)2", "ωB97M-V": 6.67, "PBE0-D3(BJ)": 6.54, "r²SCAN-D4": 6.36, "B2GP-PLYP-D3(BJ)": 6.47}, {"member": "MoCl4(NCMe)2", "note": "ωB97M-V lies 0.31 eV outside the other functionals' range for this value, so the main value is unsure. In smaller compounds of transition metals where it did so, CCSD(T) usually lay towards the others.", "ωB97M-V": 8.02, "PBE0-D3(BJ)": 7.71, "r²SCAN-D4": 7.4, "B2GP-PLYP-D3(BJ)": 7.54}], "agreement": {"margin": 0.05, "all methods": {"on_each_member's_sign": {"agree": 5, "disagree": 0}, "on_each_pair's_order": {"agree": 8, "disagree": 2}}, "PBE0-D3(BJ) against ωB97M-V": {"on_each_member's_sign": {"agree": 5, "disagree": 0}, "on_each_pair's_order": {"agree": 9, "disagree": 0, "too_close_to_tell": 1}, "mean_difference": -0.106, "mean_absolute_difference_as_percent_of_the_mean_size": 1.7, "mean_absolute_difference_in_changes_between_members_as_percent_of_their_mean_size": 23.2}, "r²SCAN-D4 against ωB97M-V": {"on_each_member's_sign": {"agree": 5, "disagree": 0}, "on_each_pair's_order": {"agree": 8, "disagree": 2}, "mean_difference": -0.262, "mean_absolute_difference_as_percent_of_the_mean_size": 3.6, "mean_absolute_difference_in_changes_between_members_as_percent_of_their_mean_size": 39.9}, "B2GP-PLYP-D3(BJ) against ωB97M-V": {"on_each_member's_sign": {"agree": 5, "disagree": 0}, "on_each_pair's_order": {"agree": 9, "disagree": 1}, "mean_difference": -0.182, "mean_absolute_difference_as_percent_of_the_mean_size": 2.5, "mean_absolute_difference_in_changes_between_members_as_percent_of_their_mean_size": 27.5}, "CCSD(T) against ωB97M-V": {"on_each_member's_sign": {"agree": 2, "disagree": 0}, "on_each_pair's_order": {"agree": 1, "disagree": 0}, "mean_difference": 0.025, "mean_absolute_difference_as_percent_of_the_mean_size": 0.3, "mean_absolute_difference_in_changes_between_members_as_percent_of_their_mean_size": 17.6}}}, {"quantity": "the adiabatic ionisation energy, in eV", "methods_and_checks": ["Single points in PySCF, in a triple-zeta basis with diffuse functions (quadruple zeta for CCSD(T)), on ωB97X-D3(BJ) structures, with a shared spin–orbit shift and, unless the value is vertical, zero-point energy. A member may never have been made. Each ion has the lowest form that any start reached. Other isomers weren't searched for, and may lie lower. The check that follows covers only the members that are marked as within it. On 23 measured adiabatic ionisation energies of transition metals' compounds (small oxides, carbonyls, Cp compounds and three monofluorides), ωB97M-V is off by a mean of 0.22 eV (2.9%), which passes the limit of 5% that was set beforehand, as do its trends."], "members": [{"member": "Mo(NCMe)2", "note": "Mo(NCMe)2 has 2 further Mo–C contacts at a bonding distance (2.01 Å). Mo(NCMe)2⁺ has 2 stretched or broken Mo–C bonds (3.30 Å). So this value isn't comparable with an intact ion's. CCSD(T) is unsure, since its triples move it by 0.76 eV for this value.", "ωB97M-V": 5.11, "PBE0-D3(BJ)": 5.32, "r²SCAN-D4": 5.48, "B2GP-PLYP-D3(BJ)": 5.31, "CCSD(T)": 5.32}, {"member": "MoCl(NCMe)2", "note": "MoCl(NCMe)2 has 2 further Mo–C contacts at a bonding distance (1.99 Å). MoCl(NCMe)2⁺ has 2 stretched or broken Mo–C bonds (3.23, 3.30 Å). So this value isn't comparable with an intact ion's. CCSD(T) is unsure, since its triples move it by 0.79 eV for this value.", "ωB97M-V": 6.41, "PBE0-D3(BJ)": 6.7, "r²SCAN-D4": 6.91, "B2GP-PLYP-D3(BJ)": 6.84, "CCSD(T)": 6.75}, {"member": "MoCl2(NCMe)2", "note": "MoCl2(NCMe)2 has 1 further Mo–C contact at a bonding distance (1.94 Å). MoCl2(NCMe)2⁺ has 1 stretched or broken Mo–C bond (3.27 Å). So this value isn't comparable with an intact ion's. The methods disagree on the spin of MoCl2(NCMe)2: the quintet is lower in ωB97M-V, by up to 0.07 eV. The relaxed MoCl2(NCMe)2 is taken as the singlet in every method.", "ωB97M-V": 6.12, "PBE0-D3(BJ)": 6.17, "r²SCAN-D4": 6.23, "B2GP-PLYP-D3(BJ)": 6.31}, {"member": "MoCl3(NCMe)2", "ωB97M-V": 6.12, "PBE0-D3(BJ)": 5.96, "r²SCAN-D4": 5.86, "B2GP-PLYP-D3(BJ)": 5.91}, {"member": "MoCl4(NCMe)2", "ωB97M-V": 7.52, "PBE0-D3(BJ)": 7.32, "r²SCAN-D4": 7.16, "B2GP-PLYP-D3(BJ)": 7.12}], "agreement": {"margin": 0.05, "all methods": {"on_each_member's_sign": {"agree": 5, "disagree": 0}, "on_each_pair's_order": {"agree": 9, "disagree": 0, "too_close_to_tell": 1}}, "PBE0-D3(BJ) against ωB97M-V": {"on_each_member's_sign": {"agree": 5, "disagree": 0}, "on_each_pair's_order": {"agree": 9, "disagree": 0, "too_close_to_tell": 1}, "mean_difference": 0.038, "mean_absolute_difference_as_percent_of_the_mean_size": 2.9, "mean_absolute_difference_in_changes_between_members_as_percent_of_their_mean_size": 26.4}, "r²SCAN-D4 against ωB97M-V": {"on_each_member's_sign": {"agree": 5, "disagree": 0}, "on_each_pair's_order": {"agree": 9, "disagree": 0, "too_close_to_tell": 1}, "mean_difference": 0.072, "mean_absolute_difference_as_percent_of_the_mean_size": 5.1, "mean_absolute_difference_in_changes_between_members_as_percent_of_their_mean_size": 46.0}, "B2GP-PLYP-D3(BJ) against ωB97M-V": {"on_each_member's_sign": {"agree": 5, "disagree": 0}, "on_each_pair's_order": {"agree": 9, "disagree": 0, "too_close_to_tell": 1}, "mean_difference": 0.042, "mean_absolute_difference_as_percent_of_the_mean_size": 4.6, "mean_absolute_difference_in_changes_between_members_as_percent_of_their_mean_size": 40.5}, "CCSD(T) against ωB97M-V": {"on_each_member's_sign": {"agree": 2, "disagree": 0}, "on_each_pair's_order": {"agree": 1, "disagree": 0}, "mean_difference": 0.275, "mean_absolute_difference_as_percent_of_the_mean_size": 4.8, "mean_absolute_difference_in_changes_between_members_as_percent_of_their_mean_size": 10.0}}}, {"quantity": "the adiabatic electron affinity, in eV", "methods_and_checks": ["Single points in PySCF, in a triple-zeta basis with diffuse functions (quadruple zeta for CCSD(T)), on ωB97X-D3(BJ) structures, with a shared spin–orbit shift and, unless the value is vertical, zero-point energy. A member may never have been made. Each ion has the lowest form that any start reached. Other isomers weren't searched for, and may lie lower. The check that follows covers only the members that are marked as within it. On 36 measured adiabatic electron affinities of transition metals' compounds (mostly oxides and carbonyls, with only two halides), ωB97M-V is off by a mean of 0.20 eV (9.8%), which passes the limit of 12% that was set beforehand, as do its trends."], "members": [{"member": "Mo(NCMe)2", "note": "Mo(NCMe)2 has 2 further Mo–C contacts at a bonding distance (2.01 Å). Mo(NCMe)2⁻ has 1 stretched or broken Mo–N bond (3.36 Å), 1 stretched or broken C–C bond (3.06 Å) and 1 new Mo–C contact at a bonding distance (2.17 Å). So this value isn't comparable with an intact ion's. That form came from a start with a ligand already split, which anions with most other ligands didn't have. The methods disagree on the spin of Mo(NCMe)2⁻: the doublet is lower in B2GP-PLYP-D3(BJ), by up to 0.04 eV. The relaxed Mo(NCMe)2⁻ is taken as the quartet in every method.", "ωB97M-V": 2.09, "PBE0-D3(BJ)": 1.79, "r²SCAN-D4": 1.81, "B2GP-PLYP-D3(BJ)": 1.9, "CCSD(T)": 2.05}, {"member": "MoCl(NCMe)2", "note": "MoCl(NCMe)2 has 2 further Mo–C contacts at a bonding distance (1.99 Å). MoCl(NCMe)2⁻ has 1 stretched or broken Mo–N bond (3.25 Å), 1 stretched or broken C–C bond (2.95 Å) and 1 new Mo–C contact at a bonding distance (2.12 Å). So this value isn't comparable with an intact ion's. That form came from a start with a ligand already split, which anions with most other ligands didn't have.", "ωB97M-V": 2.05, "PBE0-D3(BJ)": 1.7, "r²SCAN-D4": 1.74, "B2GP-PLYP-D3(BJ)": 1.91, "CCSD(T)": 2.08}, {"member": "MoCl2(NCMe)2", "note": "MoCl2(NCMe)2 has 1 further Mo–C contact at a bonding distance (1.94 Å). MoCl2(NCMe)2⁻ has 1 stretched or broken Mo–N bond (3.32 Å), 1 stretched or broken C–C bond (3.07 Å) and 1 new Mo–C contact at a bonding distance (2.12 Å). So this value isn't comparable with an intact ion's. That form came from a start with a ligand already split, which anions with most other ligands didn't have. The methods disagree on the spin of MoCl2(NCMe)2: the quintet is lower in ωB97M-V, by up to 0.07 eV. The relaxed MoCl2(NCMe)2 is taken as the singlet in every method.", "ωB97M-V": 2.2, "PBE0-D3(BJ)": 1.95, "r²SCAN-D4": 2.0, "B2GP-PLYP-D3(BJ)": 1.96}, {"member": "MoCl3(NCMe)2", "note": "MoCl3(NCMe)2⁻ has 2 stretched or broken Mo–N bonds (3.31, 6.57 Å), 1 stretched or broken C–C bond (2.85 Å) and 2 new Mo–C contacts at a bonding distance (2.08, 2.15 Å). Without the long bonds, its pieces are C2H3Cl3MoN (Hirshfeld charge -0.91) and C2H3N (Hirshfeld charge -0.09). So this value isn't comparable with an intact ion's. That form came from a start with a ligand already split, which anions with most other ligands didn't have. The quintet of MoCl3(NCMe)2⁻ lies too close to its triplet to be sure of its spin.", "ωB97M-V": 2.02, "PBE0-D3(BJ)": 1.9, "r²SCAN-D4": 2.02, "B2GP-PLYP-D3(BJ)": 2.04}, {"member": "MoCl4(NCMe)2", "ωB97M-V": 2.69, "PBE0-D3(BJ)": 2.47, "r²SCAN-D4": 2.36, "B2GP-PLYP-D3(BJ)": 2.47}], "agreement": {"margin": 0.05, "all methods": {"on_each_member's_sign": {"agree": 5, "disagree": 0}, "on_each_pair's_order": {"agree": 5, "disagree": 2, "too_close_to_tell": 3}}, "PBE0-D3(BJ) against ωB97M-V": {"on_each_member's_sign": {"agree": 5, "disagree": 0}, "on_each_pair's_order": {"agree": 6, "disagree": 1, "too_close_to_tell": 3}, "mean_difference": -0.248, "mean_absolute_difference_as_percent_of_the_mean_size": 11.2, "mean_absolute_difference_in_changes_between_members_as_percent_of_their_mean_size": 36.2}, "r²SCAN-D4 against ωB97M-V": {"on_each_member's_sign": {"agree": 5, "disagree": 0}, "on_each_pair's_order": {"agree": 6, "disagree": 1, "too_close_to_tell": 3}, "mean_difference": -0.224, "mean_absolute_difference_as_percent_of_the_mean_size": 10.1, "mean_absolute_difference_in_changes_between_members_as_percent_of_their_mean_size": 51.7}, "B2GP-PLYP-D3(BJ) against ωB97M-V": {"on_each_member's_sign": {"agree": 5, "disagree": 0}, "on_each_pair's_order": {"agree": 5, "disagree": 2, "too_close_to_tell": 3}, "mean_difference": -0.154, "mean_absolute_difference_as_percent_of_the_mean_size": 7.3, "mean_absolute_difference_in_changes_between_members_as_percent_of_their_mean_size": 40.3}, "CCSD(T) against ωB97M-V": {"on_each_member's_sign": {"agree": 2, "disagree": 0}, "on_each_pair's_order": {"agree": 0, "disagree": 0, "too_close_to_tell": 1}, "mean_difference": -0.005, "mean_absolute_difference_as_percent_of_the_mean_size": 1.7, "mean_absolute_difference_in_changes_between_members_as_percent_of_their_mean_size": null}}}, {"quantity": "the peak of the total cross section for ionisation by electrons, in Å²", "methods_and_checks": ["The binary-encounter-Bethe (BEB) model, on PySCF's Hartree–Fock orbitals with its threshold moved to DFT's ionisation energy, or on G₀W₀'s levels from ωB97X-D3(BJ). Both have core potentials beyond Ne. On 1 measured peak cross section of a transition metal's compound, BEB on Hartree–Fock's levels is off by 0.30 Å² (2.0%), but that is too few to judge."], "members": [{"member": "Mo(NCMe)2", "note": "Mo(NCMe)2 has 2 further Mo–C contacts at a bonding distance (2.01 Å).", "BEB on Hartree–Fock's levels": 17.4, "BEB on G₀W₀'s levels": 20.4}, {"member": "MoCl(NCMe)2", "note": "MoCl(NCMe)2 has 2 further Mo–C contacts at a bonding distance (1.99 Å).", "BEB on Hartree–Fock's levels": 19.4, "BEB on G₀W₀'s levels": 22.4}, {"member": "MoCl2(NCMe)2", "note": "MoCl2(NCMe)2 has 1 further Mo–C contact at a bonding distance (1.94 Å). The methods disagree on the spin of MoCl2(NCMe)2: the quintet is lower in ωB97M-V, by up to 0.07 eV. The relaxed MoCl2(NCMe)2 is taken as the singlet in every method.", "BEB on Hartree–Fock's levels": 23.7, "BEB on G₀W₀'s levels": 27.3}, {"member": "MoCl3(NCMe)2", "BEB on Hartree–Fock's levels": 27.2, "BEB on G₀W₀'s levels": 31.8}, {"member": "MoCl4(NCMe)2", "BEB on Hartree–Fock's levels": 30.2, "BEB on G₀W₀'s levels": 35.3}], "agreement": {"BEB on G₀W₀'s levels against BEB on Hartree–Fock's levels": {"on_each_member's_sign": {"agree": 5, "disagree": 0}, "on_each_pair's_order": {"agree": 10, "disagree": 0}, "mean_difference": 3.86, "mean_absolute_difference_as_percent_of_the_mean_size": 16.4, "mean_absolute_difference_in_changes_between_members_as_percent_of_their_mean_size": 17.4}}}, {"quantity": "the mean static electronic polarisability, in Å³", "methods_and_checks": ["ωB97M-V without its VV10 term, in PySCF, with all electrons in x2c-TZVPPall and diffuse functions. The polarisability is the electronic part alone, from the dipole in small static fields. The check that follows covers only the members that are marked as within it. On 16 measured polarisabilities (of hydrides, halides, three metallocenes and OsO4), ωB97M-V is off by a mean of 0.31 Å³ (3.6%), which passes the limit of 6% that was set beforehand, as do its trends."], "members": [{"member": "Mo(NCMe)2", "note": "Mo(NCMe)2 has 2 further Mo–C contacts at a bonding distance (2.01 Å).", "ωB97M-V": 16.0}, {"member": "MoCl(NCMe)2", "note": "MoCl(NCMe)2 has 2 further Mo–C contacts at a bonding distance (1.99 Å).", "ωB97M-V": 17.1}, {"member": "MoCl2(NCMe)2", "note": "MoCl2(NCMe)2 has 1 further Mo–C contact at a bonding distance (1.94 Å). The methods disagree on the spin of MoCl2(NCMe)2: the quintet is lower in ωB97M-V, by up to 0.07 eV. The relaxed MoCl2(NCMe)2 is taken as the singlet in every method.", "ωB97M-V": 20.5}, {"member": "MoCl3(NCMe)2", "ωB97M-V": 23.0}, {"member": "MoCl4(NCMe)2", "ωB97M-V": 26.0}]}]}